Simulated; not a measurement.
{"formula": "SrP", "space_group": "P-62m", "property": "pair of antisites", "of": {"defect": "P and Sr on each other's sites", "ends_as": "another defect, in which an exchanged atom lies far from the site that it was given", "charge": 0}, "method": {"name": "r²SCAN+rVV10 supercell, relaxed in a fixed cell", "program": "dft", "known_error": "It wasn't checked against measurement; in our tests larger cells changed it by up to 0.52 eV, and may change it by more where the two atoms aren't neighbours or leave their sites."}, "notes": ["Two nearby atoms of unlike elements, from among P and Sr, were exchanged in a supercell of 72 atoms that repeats every 12.1 Å, and all atoms were relaxed in the fixed cell.", "Only the neutral defect was calculated, though in a crystal with a gap a charged one may cost less.", "An element's sites are numbered in the order in which the structure lists them."], "caution": "The crystal's structure or ground state is in some doubt; see the notes after the results.", "values": {"energy_to_exchange_two_nearby_atoms_eV": 7.26}, "structure": {"cell": {"a": 8.045, "c": 6.025}, "sites": [["Sr", "3f", 0.3049, 0, 0], ["Sr", "3g", 0.6399, 0, 0.5], ["P", "2e", 0, 0, 0.3133], ["P", "4h", "1/3", "2/3", 0.1919]], "relaxed_in": "r²SCAN+rVV10", "starting_structure": "a measured one from the Crystallography Open Database"}, "ground_state": {"method": "r²SCAN+rVV10", "program": "dft", "energy_above_hull_meV_per_atom": 0, "magnetic_order": "none"}, "notes_on_the_results": {"notes": ["The cheapest pair that stays exchanged is P1–Sr1 (4.81 Å), whose exchange takes 7.26 eV.", "The exchanged Sr ends 1.6 Å and the exchanged P ends 1.6 Å from the site that it was given, so the energy is that of what the swap turns into, and not of a plain pair of antisites. The distances that shorten by 0.4 Å or more, to under 3.6 Å, are 1 Sr–Sr from 4.04 to 3.29 Å, 1 P–Sr from 3.78 to 2.94 Å, 2 P–Sr from 4.25 to 3.17 Å, 2 P–P from 3.09 to 2.27 Å, 2 P–Sr from 4.70 to 3.22 Å and 2 P–Sr from 4.05 to 3.28 Å. In all, 2 Sr and 3 P move by 0.7 to 1.6 Å.", "The crystal's gap in r²SCAN+rVV10 is 0.73 eV, and the swap leaves no level deep in it, and no free electrons or holes.", "A learned potential (PET-OMat) finds that P1–Sr1 (4.81 Å) goes back, so DFT started that pair from the undistorted crystal. Also relaxed: P1–Sr2 (5.69 Å), 1.01 eV higher. P2–Sr2 (3.18 Å), P2–Sr1 (3.03 Å), P1–Sr1 (3.09 Å), P1–Sr2 (3.11 Å) and P2–Sr2 (4.90 Å) don't count, since on relaxing one of the two atoms goes back to its own site, or to another site of its element, or a like atom takes the site that it left. But the exchange of P2–Sr2 (4.90 Å) then leaves another defect, with an atom of P 1.3 Å from the nearest P site. That takes only about 3.3 eV, on the relaxation's k-points and with no further check, so the crystal may disorder more easily than its swap suggests. Further pairs were relaxed only with that potential, which can't rule out P2–Sr1 (5.62 Å), P2–Sr1 (5.38 Å) and P1–Sr2 (5.27 Å). The relaxation kept any symmetry that the pair has, which may be all that stops its atoms from going back.", "The remaining notes are on the crystal's structure and ground state.", "At its size, the gap in r²SCAN+rVV10 is typically 20 to 40% too narrow, by our tests, and can be under half the real one."]}, "run_times": {"this_property": ["The learned potential PET-OMat, relaxations of a supercell with an antisite pair, 2 runs (72 atoms): 40 s (4 defect positions) and 2.0 min (6 defect positions) on 16 vCPUs (AMD EPYC).", "r²SCAN+rVV10 relaxation in a fixed cell, 11 runs (72 atoms, 2×2×2 k-mesh): from 33 s (8 steps) to 5.7 min (spin-polarised, 32 steps) on 16 vCPUs, summing to 25 min.", "r²SCAN+rVV10 single point, 15 runs (72 atoms): from 32 s to 2.7 min (both of those: 2×2×2 k-mesh, spin-polarised) on 16 vCPUs, summing to 21 min.", "r²SCAN+rVV10 single point, 2 runs (12 atoms): 6 s (48 k-points) and 10 s (162 k-points) on 4 vCPUs (AMD EPYC).", "Together these used 13 vCPU-hours.", "Its runs, timed or not, include those on the perfect crystal."]}}